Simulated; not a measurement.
{"formula": "Nd3AgSiSe7", "space_group": "P6_3", "property": "refractive index and optical absorption", "method": {"name": "r²SCAN+rVV10 by independent particles, moved to HSE06's gap, without excitons, local fields, phonons or spin–orbit coupling", "program": "our DFT code", "known_error": "We have no test with 4f electrons held in the core, and in our tests on 54 other crystals with direct gaps over 1.2 eV, it missed the refractive index measured below the gap by 3% on average."}, "notes": ["The 4f electrons of Nd are held in the core, so every transition from or to them is missing, and the real crystal can absorb light below these onsets.", "The onsets share the error of HSE06's gap. In our tests on 80 compounds of Cu or Ag, HSE06 missed the measured gap by 0.35 eV on average, and was usually too narrow.", "Coordinates of k are in the reciprocal axes of the conventional cell.", "The remaining notes are on the crystal's structure and ground state.", "Nd is calculated as trivalent, with its 4f electrons held in the core, so their moment and levels are left out. Its PAW file is pslibrary's, regenerated with an added f projector that was set by agreement with VASP.", "r²SCAN+rVV10 puts Cu's and Ag's filled d levels too high, so such a compound's gap is typically 0.6 to 1.1 eV too narrow, and can close."], "structure": {"cell": {"a": 10.673, "c": 6.009}, "sites": [["Ag", "2a", 0, 0, 0], ["Nd", "6c", 0.127, 0.358, 0.0452], ["Si", "2b", "1/3", "2/3", 0.6351], ["Se", "2b", "1/3", "2/3", 0.2614], ["Se", "6c", 0.0956, 0.2703, 0.5295], ["Se", "6c", 0.1081, 0.5855, 0.7837]], "relaxed_in": "r²SCAN+rVV10", "starting_structure": "a calculated one from the Materials Project"}, "values": {"refractive_index_at_long_wavelengths": 2.78, "electronic_permittivity": 7.74, "refractive_index_at_589_nm": 3.03, "refractive_index_at_589_nm_by_polarisation": {"across c": 3.06, "along c": 2.96}, "birefringence_at_long_wavelengths": 0.062, "birefringence_at_589_nm": 0.099, "abbe_number": null, "onset_of_direct_absorption_at_1_per_μm_eV": 2.68, "onset_above_band_gap_eV": 0.52, "onset_of_direct_absorption_at_10_per_μm_eV": 3.2, "direct_absorption_at_589_nm_per_μm": 0, "efficiency_of_an_ideal_solar_cell_0.5_μm_thick_by_direct_absorption_percent": 8.7}, "ground_state": {"method": "r²SCAN+rVV10", "program": "our DFT code", "energy_above_hull_meV_per_atom": 0, "magnetic_order_without_4f_moments": "none"}, "notes_on_the_results": {"notes": ["Every transition is moved up by 0.47 eV, which makes the least direct gap 2.38 eV, as in HSE06. The band gap in HSE06 is 2.16 eV, and without phonons nothing is absorbed between the two.", "The transition across r²SCAN+rVV10's least direct gap, at a point near k = (0.33, 0.17, 0), is weak: its Kane energy 2|p|²/m is 0.04 eV, as a mean over polarisations (0.04 across c and 0.03 along c). The first transition at that point whose mean Kane energy is 1 eV or more lies 1.00 eV higher.", "Direct absorption that is under 1 per μm, but can still matter in a thick piece, begins at the least direct gap of 2.38 eV.", "Some polarisation reaches 1 per μm at 2.64 eV, and at 2.86 eV all of them do, a spread of 0.22 eV. By axis, it is first reached at 2.64 eV across c and 2.86 eV along c.", "Up to 9 eV, the mean ε₂, smoothed by 0.1 eV, has a peak of 13 at 5.0 eV.", "The mean index rises by 0.2409 from 656 to 486 nm, for an Abbe number of 8.4, which doesn't count, since the crystal absorbs at or near those wavelengths.", "Sunlight (AM1.5G) offers 11.3 mA/cm² above the band gap of 2.16 eV, of which a film 500 nm thick on a mirror, with no reflection at its front, absorbs 5.1 by direct transitions. With only the radiative loss of a perfect absorber with that gap, a film's efficiency would be 8.7%."]}, "run_times": {"this_property": ["Our DFT code, HSE06 single point with band energies, 2 runs (24 atoms, 36 k-points): 3.8 min (bands at 1 k-point) and 5.2 min (bands at 3 k-points) on 32 vCPUs (AMD EPYC).", "Our DFT code, r²SCAN+rVV10 single point with independent-particle optics (24 atoms, 45 k-points, 306 bands, k·p interpolation between the k-points): 3.9 min on 4 vCPUs (AMD EPYC).", "Our DFT code, r²SCAN+rVV10 single point with independent-particle optics (24 atoms, 45 k-points, 1 k-point for the optics, 72 empty bands): 43 s on 16 vCPUs (AMD EPYC).", "Together these used 5.3 vCPU-hours."]}}